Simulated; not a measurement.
{"formula": "Ca2Pt4SnSi3", "space_group": "P-4m2", "property": "relaxed structure and formation energy", "method": {"name": "r²SCAN", "program": "our DFT code", "known_error": "On alloys and other crystals with few anions or none in our tests, it missed measured formation enthalpies by 0.05 eV per atom and volumes by 1.5% on average. Its competing phases and elements may have used any of our builds. Put on one zero, their energies agreed within 0.13 meV per atom in nine of ten, but about one magnetic run in fifty ended in another state."}, "notes": ["A learned potential took the relaxation's first steps, and DFT finished it. No distortion of lower symmetry was looked for, except any that an order of spins or orbitals brings, so the crystal may be unstable against one.", "The values with spin–orbit coupling rest on a further run, with no atom moved. All the others leave it out. In our tests on six compounds, our DFT code and VASP differed by 0.01 eV per atom on average in the coupling's effect on the formation energy.", "The hull is built from a list of measured and predicted phases of these elements, in the same method. Most of those were relaxed by a learned potential and then loosely by DFT, which in a few left the potential's cell as it was.", "In our tests the cohesive energies of 22 transition metals missed by 0.4 eV per atom on average, and a compound carries its elements' errors in proportion.", "The states at the Fermi level are averaged over about 0.1 eV.", "A label such as Pt1 counts that element's sites, in the structure's order.", "The formation energy is relative to fcc Ca, fcc Pt, grey Sn and diamond Si.", "Our list of phases has no other structure of this formula, so none was compared.", "r²SCAN puts grey tin, the reference for Sn, about 0.1 eV per atom too far below white tin, the metal (against the real difference in Mehl et al., arXiv:2010.07168). So a metal's formation energy can be about 0.1 eV too high for each Sn atom, as our fit to measured intermetallics also finds, with a wide scatter. That changes its energy above the hull only where elemental Sn is a competing phase."], "values": {"formation_energy_eV_per_atom": -0.926, "energy_above_hull_meV_per_atom": 45, "cohesive_energy_eV_per_atom": 5.34, "band_gap_eV": 0.0, "states_at_fermi_level_per_eV_per_atom": 0.37, "unenhanced_sommerfeld_coefficient_mJ_per_K2_per_mol_of_atoms": 0.87, "density_g_per_cm3": 9.55, "volume_Å3_per_atom": 18.49, "magnetic_order": "none", "formation_energy_with_spin_orbit_eV_per_atom": -0.908, "band_gap_with_spin_orbit_eV": 0.0, "states_at_fermi_level_with_spin_orbit_per_eV_per_atom": 0.38, "dimensions_of_bonding": 3, "is_polar": false, "nearest_neighbours_Å": {"Pt–Si": 2.36, "Pt–Sn": 2.61, "Ca–Pt": 3.21}, "neighbours": {"Ca": "8 Pt (4 at 3.21 and 4 at 3.27 Å), 6 Si (4 at 3.24 and 2 at 3.40 Å) and 2 Sn at 3.40 Å [1 more Si at 3.75 Å]", "Pt1 and Pt2": "4 Si at 2.47 Å, 4 Pt at 3.00 Å and 4 Ca at 3.27 Å", "Pt3": "3 Si (1 at 2.36 and 2 at 2.61 Å), 2 Sn at 2.61 Å and 4 Ca at 3.21 Å", "Sn": "4 Pt at 2.61 Å, 4 Si at 3.00 Å and 4 Ca at 3.40 Å [distorted cuboctahedron]", "Si1": "4 Pt at 2.61 Å, 4 Sn at 3.00 Å and 4 Ca at 3.40 Å [distorted cuboctahedron]", "Si2": "5 Pt (1 at 2.36 and 4 at 2.47 Å) and 4 Ca at 3.24 Å [1 more Ca at 3.75 Å]"}, "shortest_distances_of_other_pairs_Å": {"Si–Si": 3.92}, "lowest_mixture_of_other_formulas": [{"formula": "CaPt2Si2", "space_group": "P4/nmm", "share_of_atoms": 0.5, "formation_energy_eV_per_atom": -1.013, "structure_is_by_analogy": true}, {"formula": "CaPt2SnSi", "space_group": "P4/nmm", "share_of_atoms": 0.5, "formation_energy_eV_per_atom": -0.928, "structure_is_from": "OQMD"}], "energy_above_that_mixture_meV_per_atom": 45}, "structure": {"cell": {"a": 4.24, "c": 10.282}, "sites": [["Ca", "2g", 0, 0.5, 0.242], ["Pt", "1a", 0, 0, 0], ["Pt", "1b", 0.5, 0.5, 0], ["Pt", "2g", 0, 0.5, 0.6473], ["Sn", "1c", 0.5, 0.5, 0.5], ["Si", "1d", 0, 0, 0.5], ["Si", "2g", 0, 0.5, 0.8772]], "relaxed_in": "r²SCAN", "before_relaxation": {"source": "a calculated one from the Alexandria database", "space_group": "P-4m2", "cell": {"a": 4.268, "c": 10.372}, "sites": [["Ca", "2g", 0, 0.5, 0.2419], ["Pt", "1a", 0, 0, 0], ["Pt", "1b", 0.5, 0.5, 0], ["Pt", "2g", 0, 0.5, 0.6494], ["Sn", "1c", 0.5, 0.5, 0.5], ["Si", "1d", 0, 0, 0.5], ["Si", "2g", 0, 0.5, 0.8784]]}}, "notes_on_the_results": {"notes": ["No lower state came from starting with parallel or opposed spins."]}, "run_times": {"relaxation_and_ground_state": ["The learned potential PET-MAD, first guess at the structure, which DFT may not use (10 atoms): 12 s on 4 vCPUs (AMD EPYC).", "Our DFT code, r²SCAN single point, 9 runs (10 atoms): from 10 s (216 k-points, light settings) to 21 s (486 k-points) on 4 vCPUs (AMD EPYC), summing to 2.3 min.", "Our DFT code, r²SCAN single point, 3 runs (20 atoms, spin-polarised, light settings): from 16 s (98 k-points) to 29 s (128 k-points) on 16 vCPUs (AMD EPYC), summing to 67 s.", "Our DFT code, r²SCAN relaxation (10 atoms, 196 k-points, 5 steps): 22 s on 4 vCPUs (AMD EPYC).", "Our DFT code, r²SCAN relaxation (10 atoms, 486 k-points, 4 steps): 13 s on 16 vCPUs (AMD EPYC).", "Our DFT code, r²SCAN single point with band energies (10 atoms, 256 k-points, bands at 126 k-points): 20 s on 16 vCPUs (AMD EPYC).", "Our DFT code, r²SCAN single point with density of states (10 atoms, 147 k-points, 1,176-point k-mesh for the density of states): 18 s on 4 vCPUs (AMD EPYC).", "Our DFT code, r²SCAN+SOC single point with density of states (10 atoms, 147 k-points, 1,176-point k-mesh for the density of states): 50 s on 16 vCPUs (AMD EPYC).", "Together these used 53 vCPU-minutes."]}}